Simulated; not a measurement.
{"formula": "SrO", "space_group": "Fm-3m", "property": "an insulator's quasiparticle gap, as photoemission measures it", "method": {"name": "G₀W₀, starting from the crystal as relaxed in r²SCAN", "program": "dft", "settings": {"start": "PBE"}, "as_run": ["G₀W₀ from PBE, by the DFT code, on the structure that r²SCAN relaxed in the DFT code, with the screening's full dependence on frequency and without spin–orbit coupling or phonons."], "by_quantity": ["band gap, least direct gap: G₀W₀ from PBE"], "in_general": "One step of many-body perturbation theory corrects a starting functional's band edges for screened exchange and correlation. Excitons, phonons and spin–orbit coupling, which usually lower absorption edges, are left out. Started from r²SCAN it averaged 0.1 eV above 24 simple solids' measured gaps, and started from HSE06 0.3, scattering by 0.2. From r²SCAN, shallow filled d levels left gaps too narrow, by 1.4 eV in CuCl and 0.5 in ZnO, probably partly because our basis is incomplete. The DFT code calculates the quasiparticle levels. Our own scripts extrapolate them in plane waves and k-points, interpolate the corrections onto the crystal's denser bands, and for heavy atoms may estimate spin–orbit coupling from its effect in r²SCAN.", "caveats": ["One step of GW depends on its start. From PBE it usually leaves gaps too narrow, most with shallow filled d levels, or where it more than doubles PBE's gap."]}, "notes": ["G₀W₀ from PBE, by the DFT code, on the structure that r²SCAN relaxed in the DFT code, with the screening's full dependence on frequency and without spin–orbit coupling or phonons."], "values": {"band_gap_by_G₀W₀_from_PBE_in_eV": 5.39, "least_direct_gap_by_G₀W₀_from_PBE_in_eV": 5.51, "excess_of_the_least_direct_gap_over_the_band_gap_by_G₀W₀_from_PBE_in_eV": 0.12}, "structure": {"cell": {"a": 5.16}, "sites": [["Sr", "4a", 0, 0, 0], ["O", "4b", 0.5, 0.5, 0.5]], "relaxed_in": "r²SCAN", "starting_structure": "a measured one from the Crystallography Open Database"}, "notes_on_the_results": {"notes": ["Band gap by G₀W₀: 5.39 eV, indirect, from Γ to X. The least direct gap is 5.51 eV, at X.", "In PBE, G₀W₀'s two edge states lie 3.32 eV apart. With bare exact exchange in place of PBE's exchange and correlation they would lie 13.2 eV apart, so screening takes back 7.8 eV. The quasiparticles' weights Z are 0.75 at the top and 0.84 at the bottom.", "Convergence: 128 k-points, with the screening and the empty bands cut off at 100 eV, give an unconverged 4.76 eV. Extrapolating the mesh, from 64 and 128 points, changes that by +0.03 eV. Extrapolating the basis, by runs with harder PAW files and cutoffs of up to 600 eV on a coarser mesh, changes it by +0.60 eV. The numerical error is about ±0.07 eV, mostly from the basis.", "Spin–orbit coupling changes r²SCAN's gap by under 0.02 eV."], "on_the_method": {"caveats": ["The numerical error is about ±0.07 eV, mostly from the basis."], "uncertainty_of_the_calculation": {"band gap": "0.07 eV"}}}, "run_times": {"this_calculation": ["G₀W₀@PBE quasiparticle energies with their ground state, 6 runs (2 atoms): from 1 s (16 k-points, 86 bands, 100 eV screening cutoff) to 47 s (16 k-points, 1,154 bands, 600 eV screening cutoff) on 4 vCPUs (AMD EPYC), summing to 73 s.", "r²SCAN single point with band energies (2 atoms, 7×7×7 k-mesh, bands at 9 k-points): 1 s on 4 vCPUs (Intel Xeon).", "r²SCAN+SOC single point with band energies (2 atoms, 7×7×7 k-mesh, with a search for the band edges over many further k-points): 5 s on 4 vCPUs (Intel Xeon).", "Together these used 5.3 vCPU-minutes."]}}